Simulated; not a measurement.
{"formula": "ZnP2", "space_group": "Pna2_1", "property": "surface energy and band edges", "of": {"face": "(1 0 0)", "termination": "Zn, with P at 0.15 Å beneath it as cut"}, "method": {"name": "r²SCAN on a slab, with HSE06 for the band edges that are marked so", "program": "dft", "known_error": "In our tests on ten faces, ionisation energies were on average 0.4 eV off in HSE06 and 0.8 in r²SCAN, and up to 1.1 and 1.7 too low (MgO), and seven faces' affinities 0.3 and 0.4 eV off on average, and up to 0.9 and 1.2; the surface energy is untested."}, "notes": ["The cut breaks 7.8 Zn–P (2.35 Å) bonds per nm², for the two new faces together.", "The slab is bare and stoichiometric. A learned potential (PET-OMat) chose its cut and starting positions, from which r²SCAN relaxed it, with its middle held. A reconstruction may have been missed.", "The remaining notes are on the crystal's structure and ground state.", "The gap in r²SCAN is typically 20 to 30% too narrow, by our tests."], "structure": {"cell": {"a": 9.228, "b": 5.108, "c": 5.005}, "sites": [["Zn", "4a", 0.1481, 0.0969, 0], ["P", "4a", 0.0034, 0.7414, 0.156], ["P", "4a", 0.132, 0.4306, 0.3354]], "relaxed_in": "r²SCAN", "starting_structure": "a calculated one from the Alexandria database", "slab": {"atoms": 36, "thickness_A": 27.7, "surface_cell": {"a": 5.01, "b": 5.11, "gamma": 90.0}}}, "values": {"surface_energy_J_per_m2": 0.61, "ionisation_energy_eV": 5.16, "electron_affinity_eV": 3.5, "ionisation_energy_hse06_eV": 5.4, "electron_affinity_hse06_eV": 3.22, "gap_at_face_eV": 1.66, "tensile_surface_stress_averaged_over_directions_N_per_m": -0.2, "outer_atoms_move_out_from_slab_middle_A": {"Zn": -0.4}}, "ground_state": {"method": "r²SCAN", "program": "dft", "energy_above_hull_meV_per_atom": 0, "magnetic_order": "none"}, "run_times": {"this_property": ["The learned potential PET-OMat, first guess at the structure, which DFT may not use (12 atoms): 9 s on 4 vCPUs (AMD EPYC).", "The learned potential PET-OMat, screening and relaxations of candidate slabs, 3 runs (at most 128 atoms): from 68 s (1 face) to 5.2 min (13 faces) on 16 vCPUs (AMD EPYC), summing to 7.5 min.", "r²SCAN relaxation in a fixed cell, 7 runs (cell with vacuum): from 16 s (24 atoms, 16 k-points, 5 steps) to 95 s (48 atoms, 32 k-points, 5 steps) on 16 vCPUs (AMD EPYC), summing to 4.6 min.", "r²SCAN single point, 7 runs: from 8 s (12 atoms, 60 k-points) to 54 s (36 atoms, 8 k-points, cell with vacuum) on 4 vCPUs (AMD EPYC), summing to 2.6 min.", "r²SCAN single point, 8 runs: from 18 s (36 atoms, 16 k-points, cell with vacuum) to 1.9 min (48 atoms, 66 k-points, cell with vacuum) on 16 vCPUs (AMD EPYC), summing to 6.4 min.", "r²SCAN single point with band energies, 2 runs (cell with vacuum): 54 s (60 atoms, 8 k-points, bands at 18 k-points) and 55 s (36 atoms, 16 k-points, bands at 38 k-points) on 16 vCPUs (AMD EPYC).", "r²SCAN single point with band energies, 2 runs (12 atoms, bands at 1 k-point): 7 s (32 k-points) and 9 s (75 k-points) on 4 vCPUs (AMD EPYC).", "HSE06 single point with band energies (12 atoms, 75 k-points, bands at 7 k-points): 23 s on 16 vCPUs (AMD EPYC).", "HSE06 single point, 3 runs (cell with vacuum): from 25 s (24 atoms, 9 k-points) to 1.7 min (36 atoms, 12 k-points) on 16 vCPUs (AMD EPYC), summing to 3.1 min.", "Together these used 6.5 vCPU-hours.", "These runs were for 3 cuts of its faces together."]}}